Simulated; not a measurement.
{"formula": "K2TiHF7", "space_group": "P2_1/m", "property": "band gap", "method": {"name": "HSE06, without phonons or spin–orbit coupling, but for the values that name the coupling", "program": "dft", "known_error": "We have no test on such crystals, and in our tests on other compounds of early transition metals HSE06 was usually wider than the measured gap, mostly an edge of absorption, by 0.4 to 1.0 eV."}, "notes": ["Coordinates of k are in the reciprocal axes of the conventional cell."], "structure": {"cell": {"a": 6.247, "b": 5.897, "c": 8.795, "beta": 99.77}, "sites": [["K", "2e", 0.1785, 0.25, 0.166], ["K", "2e", 0.7658, 0.25, 0.5098], ["Ti", "2e", 0.3046, 0.25, 0.7137], ["H", "2e", 0.656, 0.25, 0.957], ["F", "2e", 0.2138, 0.25, 0.4993], ["F", "2e", 0.4091, 0.25, 0.93], ["F", "2e", 0.8097, 0.25, 0.9565], ["F", "4f", 0.0989, 0.027, 0.727], ["F", "4f", 0.4908, 0.5267, 0.312]], "relaxed_in": "r²SCAN", "starting_structure": "a calculated one from the Materials Project"}, "values": {"band_gap_eV": 7.22, "gap_type": "direct", "valence_top_at": "zone-boundary point k = (0, 0, 0.5)", "conduction_bottom_at": "zone-boundary point k = (0, 0, 0.5)", "least_direct_gap_eV": 7.22, "band_gap_with_spin_orbit_eV": 7.21}, "ground_state": {"method": "r²SCAN", "program": "dft", "energy_above_hull_meV_per_atom": 0, "band_gap_eV": 5.54, "magnetic_order": "none"}, "notes_on_the_results": {"notes": ["The gap with spin–orbit coupling is HSE06's, less the 0.01 eV that the coupling takes from the gap in r²SCAN on this structure."]}, "run_times": {"this_property": ["HSE06 single point with band energies (22 atoms, 18 k-points, bands at 8 k-points): 30 s on 16 vCPUs (AMD EPYC).", "r²SCAN+SOC single point with band energies (22 atoms, 36 k-points, with a search for the band edges over many further k-points): 15 s on 16 vCPUs (AMD EPYC).", "Together these used 12 vCPU-minutes.", "Of these, the runs added for a study of the band edges with spin–orbit coupling (methods run: r²SCAN+SOC) used 4.0 vCPU-minutes.", "A calculation may also rest on runs that weren't added for it."]}}